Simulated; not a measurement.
{"formula": "SrPt2ZnAl", "space_group": "I-4m2", "property": "optical response and colour of a metal", "method": {"name": "r²SCAN", "program": "dft", "known_error": "In our tests on 21 metals, its reflectance near 633 nm missed the measured one by 4 percentage points in the median, but by 19 to 28 in copper, TiN and AuAl₂, and in an earlier test by 38 in VN."}, "notes": ["The spectrum is that of independent particles, without local fields or spin–orbit coupling. The free electrons' damping isn't calculated, but taken as 0.1 eV. The transitions between bands are smeared by 0.1 eV, and their lifetimes, which would smooth peaks and dips, are left out.", "A reflectance is a flat surface's at normal incidence, and the colour is that of its mirror reflection in daylight. They and ε are means over polarisations. The film is free-standing and has that mean ε, and the sunlight is AM1.5G. The sphere is far smaller than the wavelength, and a value for a range is a mean over photon energy. The dip is the lowest clear local minimum from 390 to 750 nm, and its place is only rough.", "The lowest plasmon is taken as the first energy at which ε₁ rises through zero with an ε₂ under 2, or under 5 if that zero is sharp. The strongest peak of energy loss can lie far higher. Over 8 eV ε₁ often grazes zero, so the plasmon can be many eV wide, and another zero could have counted. Its energy hasn't been tested against measurement."], "values": {"unscreened_plasma_energy_of_free_electrons_eV": 5.65, "least_unscreened_plasma_energy_over_polarisations_eV": 5.48, "polarisation_of_plasmon_and_onset": "none, as they are those of the mean ε", "lowest_plasmon_eV": 12.79, "interband_onset_eV": null, "reflectance_percent": {"450 nm": 49, "550 nm": 56, "633 nm": 64, "650 nm": 63}, "permittivity_at_633_nm": {"ε1": -9.0, "ε2": 16}, "dip_in_reflectance": {"wavelength_nm": 690, "reflectance_percent": 60}, "interband_ε2": {"0.5 eV": 51, "0.75 eV": 36, "1 eV": 25, "1.25 eV": 23, "1.5 eV": 19, "2 eV": 14, "3 eV": 10, "5 eV": 4.5}, "plasmonic_quality_−ε1/ε2_at_633_nm": 0.58, "colour_CIELAB": {"L*": 80, "a*": 6, "b*": 8, "C*": 10}, "sunlight_absorbed_by_an_opaque_piece_percent": 35, "daylight_through_a_10_nm_film_percent": 36, "width_of_hyperbolic_range_eV": 0.0, "absorption_of_a_small_sphere_in_water_um2_per_um3": {"400 to 700 nm": 22, "700 to 1350 nm": 6.1}, "mean_interband_ε2_from_800_to_2500_nm": 29}, "structure": {"cell": {"a": 4.193, "c": 11.228}, "sites": [["Sr", "2a", 0, 0, 0], ["Pt", "4e", 0, 0, 0.3781], ["Zn", "2c", 0, 0.5, 0.25], ["Al", "2d", 0, 0.5, 0.75]], "relaxed_in": "r²SCAN", "starting_structure": "a calculated one from the Alexandria database"}, "ground_state": {"method": "r²SCAN", "program": "dft", "energy_above_hull_meV_per_atom": 22, "magnetic_order": "none"}, "notes_on_the_results": {"notes": ["The free electrons' plasma energy is 5.65 eV (5.7 across c and 5.5 along c). The mean ε₁ first rises through zero at 6.50 eV, but with an ε₂ of 2.6 that is too damped to count as a plasmon. With such a loss a zero counts only if its width is under a fifth of its energy, and this one's width is 2.31 eV. The lowest zero that is sharp, or has little loss, is the plasmon at 12.79 eV.", "The mean ε₂ of the transitions between bands is already over 1 at 0.3 eV, the lowest energy that is looked at, so no onset is given. A clear window, in which it stays under 1 just above the plasmon, is looked for only where the plasmon lies under 5 eV.", "At 633 nm, by axis, ε is −6.7 + 17i across c and −14 + 12i along c. Depending on the polarisation, it reflects 60% across c and 72% along c, a contrast of 12 points.", "The absorption of a small sphere of it in water has no strong, clear peak between 0.5 and 5 eV, but rises to 112 μm² per μm³ by 5 eV. The sphere's plasmon needs ε₁ near −3.5 and a small ε₂.", "From 6.31 eV to 6.73 eV, ε₁ is negative for one polarisation and positive for another, and that is the widest of several such stretches. But to count as hyperbolic it has to be larger in size than ε₂ in both, and no such range is 0.05 eV wide. Within that stretch it comes nearest at 6.44 eV, where ε is −0.37 + 2.7i across c and 0.31 + 2.3i along c."]}, "run_times": {"this_property": ["r²SCAN single point with independent-particle optics (5 atoms, 576 k-points, 78 bands, k·p interpolation between the k-points): 55 s on 4 vCPUs (AMD EPYC)."]}}